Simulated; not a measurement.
{"property": "XPS core-level shifts at a defect", "host": "zinc-blende BAs", "formula": "BAs", "space_group": "F-43m", "defect": "Bi on a site of B", "symbol": "Bi_B(0)", "charge": 0, "series": ["Core-level shifts of the host's atoms around a guest on a site of B in zinc-blende BAs"], "method": "Every value is calculated by DFT, and not measured, in the plane-wave PAW program VASP 6.6.1. The cell has 216 sites, on a lattice from r²SCAN in our DFT code, with one mean-value k-point, a cutoff of 320 eV and the PAW files As_GW, B_GW and Bi_d. The start is the lowest state of this charge in an earlier search of many sites, shapes and spins, in r²SCAN and HSE06. Its relaxation is in the meta-GGA r²SCAN, as a closed shell. That state's bonds, charges and core levels are used to choose at most three atoms, within 5.5 Å of the defect. On that structure, r²SCAN, the screened hybrid HSE06 and the GGA PBEsol give each one's binding energy as the difference of two total energies (ΔSCF), without and with a whole core hole. Its electron leaves the cell, the valence electrons relax, and the atoms and the other core electrons are held. The hole has no spin, and there is no spin–orbit coupling. Such an energy holds a constant of the PAW file, so only its shift is given, from a reference in the same supercell. Our own code aligns each cell with the perfect one by its far atoms' core levels, and takes out the potential of a charged defect's images, as Kumagai and Oba's point charges (Phys. Rev. B 89, 195205) in the crystal's calculated static permittivity. The warm-ups start from neutral atoms' density, which in a charged cell draws a harmless warning from VASP's mixer (BRMIX).", "definitions": "A positive shift is to a higher binding energy. It's that between two peaks of one sample, with one Fermi level, in the limit of few defects. A defect that moves the Fermi level also moves all the peaks together, which isn't counted. A charged defect's own potential is counted, with no screening by free carriers or by a nearby defect of the other sign. The initial-state part is from the Kohn–Sham core level in the ground state, and the screening part is the rest, which is negative where the electrons screen the hole better than at the reference. The final state is the one that an SCF with a closed shell reached, and there are no satellites, widths or intensities. Few atoms lie beside a dilute defect, so a shift doesn't show that its peak could be seen. A small v is a vacancy.", "lab_check": "This method missed its lab check, whose mark was a mean miss of 25%. On 36 shifts of a host's atom with one or two known bonds changed, r²SCAN's mean miss was 0.63 eV, or 56% of the measured shifts' mean size (59% in HSE06 and 52% in PBEsol). Of the 34 that were measured at 0.3 eV or more, it gave 33 the right sign and 1 almost no shift, but it gave the smaller shift of Si–H in silicon the wrong sign. All are lines of O, C, Si, Ge or As, so no metal's line was checked, and none was measured at a lone defect in a bulk crystal. They are of the same bond at a surface, at an interface or in a film, where its strain, screening and charge differ. Our shift was too large in 13 of the 14 where our defect was charged (mostly O–H), and too small in 15 of the 22 where it was neutral. On 6 shifts between two forms of a guest, mostly in heavily doped or implanted samples, r²SCAN's mean miss was 2.55 eV (89%), with every sign right. Most of that miss is from two shifts in SiO₂ between forms of opposite charge, which it made about 2.5 times too large.", "known_error": "In our tests in r²SCAN, a cell about twice as large moved 35 shifts at 16 charged defects by a mean 0.02 eV (1.5% of their mean size) and at most 0.08, and 12 shifts at 6 neutral ones by a mean 0.04 eV (6%) and at most 0.15, at a deep defect in silicon. A cutoff of 600 eV with harder PAW files for the light elements moved 20 shifts by a mean 0.01 eV (0.7%). Like atoms' core levels in the perfect cells differ by up to 0.04 eV, and mostly by under 0.01, so a shift of under 0.1 eV means little. Searching 47 defects again, with three times the random moves, found a state that was over 0.1 eV lower at 5 of their 154 stable charges (3%), all in oxides.", "notes": ["Bi's own line isn't given, as this defect is the reference for Bi's other forms in this crystal.", "With one k-point, atoms that should be alike beside a deep defect in silicon can differ in their places and shifts, and the most shifted of them is the one given. This host has shown the same error.", "This PAW file for As freezes the shallow 3d shell that holds the hole, which can put its shifts off, above all beside O or F. ", "In our test on one pair of gas molecules, the frozen core of this PAW file for B made the B 1s shift 7% larger than all-electron ΔSCF's in PySCF."], "lines": [{"line": "As 3d", "atom": "As5", "which": "the As whose bonds the defect changes most, or one of several such, which is on or near a site of its own, 2.6 Å from the nearest part of the defect", "neighbours_in_r²SCAN": "3 B at 2.02 to 2.04 Å and 1 Bi at 2.59 Å", "against": "the line of As in the perfect crystal", "shift_eV": {"r²SCAN": -0.59, "HSE06": -0.63, "PBEsol": -0.5}, "agreement_between_methods": "The three methods agree on the sign. They span 0.13 eV, or 23% of their mean size.", "parts_in_r²SCAN_eV": {"initial_state": -0.16, "screening": -0.43}, "alignment_and_images_included_in_r²SCAN_eV": 0.12, "reference_sites_in_r²SCAN": [{"neighbours": "4 B at 2.07 Å"}]}, {"line": "B 1s", "atom": "B15", "which": "of the B at and around the defect, the one with the largest initial-state shift, which is on or near a site of its own, 3.6 Å from the nearest part of the defect", "neighbours_in_r²SCAN": "4 As at 2.04 to 2.08 Å", "against": "the line of B in the perfect crystal", "shift_eV": {"r²SCAN": 0.14, "HSE06": 0.15, "PBEsol": 0.13}, "agreement_between_methods": "The three methods agree on the sign. They span 0.02 eV, or 14% of their mean size.", "parts_in_r²SCAN_eV": {"initial_state": 0.17, "screening": -0.03}, "alignment_and_images_included_in_r²SCAN_eV": 0.12, "reference_sites_in_r²SCAN": [{"neighbours": "4 As at 2.07 Å"}]}], "structure_in_r²SCAN": {"shape": "One Bi lies on a 4-fold site of B, with 4 As at 2.58 to 2.59 Å.", "largest_force_eV_per_Å": 0.02, "triplet_above_the_closed_shell_at_this_structure_and_k_point_eV": 0.77, "nearest_and_most_shifted_atoms": {"columns": "atom, x, y and z (Å from the defect's middle), and initial-state shift (eV; As 3d and B 1s) from its own site in the perfect crystal, or for one of the defect's own atoms from its reference", "rows": ["Bi1 0.000 0.000 0.000 –", "As2 -1.498 -1.483 1.488 +0.10", "As3 -1.614 1.436 -1.429 -0.14", "As4 1.427 1.442 1.612 -0.15", "As5 1.432 -1.611 -1.440 -0.16", "B6 2.385 -0.076 -2.393 +0.12", "B7 2.384 2.398 0.081 +0.13", "B8 -0.089 2.397 -2.391 +0.13", "B9 2.393 -2.544 0.077 +0.11", "B10 2.393 -0.072 2.549 +0.11", "B11 -0.086 -2.544 -2.402 +0.11", "B12 -0.086 2.407 2.549 +0.11", "B13 -2.556 -0.072 -2.400 +0.11", "B14 -2.556 2.405 0.078 +0.11", "B15 -0.075 -2.515 2.520 +0.17", "B16 -2.529 -2.515 0.066 +0.17", "B17 -2.529 -0.061 2.521 +0.17"]}, "primitive_cell_Å": ["2.3922 -2.3922 0.0000", "-2.3922 0.0000 -2.3922", "2.3922 2.3922 0.0000"], "supercell_matrix": [[-3, 0, 3], [-3, 0, -3], [-3, -6, -3]], "nearest_image_Å": 14.4}, "run_times": ["r²SCAN relaxation in VASP, with core levels and a triplet's single point (216 atoms): 505 s on 16 vCPUs (AMD EPYC).", "r²SCAN relaxation of the perfect cell in VASP, with core levels (216 atoms): 388 s on 16 vCPUs (AMD EPYC).", "r²SCAN single point in VASP, and its Bader charges in critic2 (216 atoms): 219 s on 16 vCPUs (Intel Xeon).", "r²SCAN single points without a core hole and with each, in VASP, from a semilocal warm-up, 3 runs (216 atoms): 342 to 565 s each on 16 vCPUs (AMD EPYC, Intel Xeon).", "HSE06 single point without a core hole, in VASP, from a semilocal warm-up, 2 runs (216 atoms): 762 to 969 s each on 16 vCPUs (AMD EPYC, Intel Xeon).", "HSE06 single point with a core hole, in VASP, from a semilocal warm-up, 4 runs (216 atoms): 546 to 982 s each on 16 vCPUs (AMD EPYC, Intel Xeon).", "PBEsol single points without a core hole and with each, in VASP, from a semilocal warm-up, 3 runs (216 atoms): 157 to 341 s each on 16 vCPUs (AMD EPYC, Intel Xeon).", "PBEsol single point without a core hole, in VASP, from a semilocal warm-up (216 atoms): 89 s on 16 vCPUs (AMD EPYC)."]}